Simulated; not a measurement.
{"formula": "KAu(IO3)4", "space_group": "C2", "property": "surface energy and band edges", "of": {"face": "(1 0 0)", "termination": "half a plane of O, with half a plane of O at 1.34 Å and I at 1.57 Å beneath it as cut"}, "method": {"name": "r²SCAN on a slab, with HSE06 for the band edges that are marked so", "program": "dft", "known_error": "In our tests on ten faces, ionisation energies were on average 0.4 eV off in HSE06 and 0.8 in r²SCAN, and up to 1.1 and 1.7 too low (MgO), and seven faces' affinities 0.3 and 0.4 eV off on average, and up to 0.9 and 1.2; the surface energy is untested."}, "notes": ["The band edges are the crystal's own, and leave out the face's states in the gap.", "The cut isn't flat, but goes round some atoms.", "The cut breaks 4.4 K–O (2.76 Å) bonds per nm², for the two new faces together.", "The slab is bare and stoichiometric. A learned potential (PET-OMat) chose its cut and starting positions, from which r²SCAN relaxed it, with its middle held. A reconstruction may have been missed.", "The values leave out spin–orbit coupling.", "The remaining notes are on the crystal's structure and ground state.", "In our tests on compounds of Rh, Ir, Pd, Pt or Au with oxygen or a halogen, the gap in r²SCAN was typically 30 to 50% narrower than HSE06's, which may itself be too wide."], "structure": {"cell": {"a": 13.477, "b": 5.485, "c": 8.373, "beta": 108.96}, "sites": [["K", "2a", 0, -0.008, 0], ["Au", "2b", 0, 0.8187, 0.5], ["I", "4c", 0.1533, 0.506, 0.3423], ["I", "4c", 0.1786, 0.5553, 0.8341], ["O", "4c", 0.0263, 0.4297, 0.1983], ["O", "4c", 0.1029, 0.8366, 0.7308], ["O", "4c", 0.1177, 0.82, 0.4043], ["O", "4c", 0.15, 0.3466, 0.5291], ["O", "4c", 0.1984, 0.1473, 0.1888], ["O", "4c", 0.1962, 0.6819, 0.0409]], "relaxed_in": "r²SCAN", "starting_structure": "a calculated one from the Materials Project", "slab": {"atoms": 54, "thickness_A": 19.1, "surface_cell": {"a": 5.49, "b": 8.37, "gamma": 90.0}}}, "values": {"surface_energy_J_per_m2": 0.36, "ionisation_energy_eV": 8.15, "electron_affinity_eV": 5.49, "ionisation_energy_hse06_eV": 8.9, "electron_affinity_hse06_eV": 5.16, "gap_at_face_eV": 2.44, "filled_surface_states_above_valence_top_eV": 0.23, "tensile_surface_stress_averaged_over_directions_N_per_m": 0.6, "outer_atoms_move_out_from_slab_middle_A": {"O": 0.11}}, "ground_state": {"method": "r²SCAN", "program": "dft", "energy_above_hull_meV_per_atom": 0, "magnetic_order": "none"}, "run_times": {"this_property": ["The learned potential PET-OMat, first guess at the structure, which DFT may not use (18 atoms): 10 s on 4 vCPUs (Intel Xeon).", "The learned potential PET-OMat, screening and relaxations of candidate slabs, 5 runs (at most 128 atoms): from 96 s (1 face) to 19 min (13 faces) on 16 vCPUs (AMD EPYC), summing to 33 min.", "r²SCAN single point, 13 runs: from 22 s (54 atoms, 12 k-points, cell with vacuum) to 23 min (180 atoms, 24 k-points, cell with vacuum) on 16 vCPUs, summing to 51 min.", "r²SCAN single point, 5 runs: from 30 s (18 atoms, 48 k-points) to 50 s (36 atoms, 6 k-points, cell with vacuum) on 4 vCPUs (Intel Xeon), summing to 3.2 min.", "r²SCAN relaxation in a fixed cell, 3 runs (cell with vacuum): from 37 s (54 atoms, 6 k-points, 6 steps) to 71 s (72 atoms, 3 k-points, 10 steps) on 16 vCPUs (Intel Xeon), summing to 2.5 min.", "r²SCAN single point with band energies (54 atoms, 12 k-points, bands at 22 k-points, cell with vacuum): 1.7 min on 16 vCPUs (Intel Xeon).", "r²SCAN single point with band energies, 2 runs (18 atoms, bands at 1 k-point): 27 s (36 k-points) and 27 s (30 k-points) on 4 vCPUs (Intel Xeon).", "HSE06 single point with band energies (18 atoms, 36 k-points, bands at 3 k-points): 70 s on 16 vCPUs (Intel Xeon).", "HSE06 single point (36 atoms, 6 k-points, cell with vacuum): 2.2 min on 16 vCPUs (Intel Xeon).", "Together these used 25 vCPU-hours.", "These runs were for 6 cuts of its faces together."]}}